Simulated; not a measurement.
{"formula": "Na2Zn(CO3)2", "space_group": "R-3", "property": "orbital make-up of the electronic states", "method": {"name": "r²SCAN, with Löwdin's projections of the states", "program": "our DFT code", "known_error": "In our tests on 61 crystals, our DFT code and VASP agreed within 0.05 eV on a centre and 1 point on a share nine times in ten, but another choice of orbitals often changes a share by 10 to 60% of itself, and typically moves a centre by 0.1 eV, or by 0.3 for an early metal's d and 0.7 for a metal's p."}, "notes": ["Our DFT code projects the states on free atoms' orbitals, made orthogonal by Löwdin's method, and our own script averages over energy, so counts and shares are approximate.", "A shell's centre is the mean energy of the middle 80% of its filled states, over all its element's atoms, and its marks are the means around their 10% and 90% points. Its count includes its share of the bonds, so a formally empty shell has one too.", "What a shell has below the lowest energy that is counted, as in the 2s bands of N, O and F, is left out, so its count can be short.", "In our tests against measurement (in arXiv:1505.05245 and arXiv:2007.11150), r²SCAN put the d states of Zn and Cd 1.6 to 3.2 eV too high.", "Energies are from the valence-band top, and states are counted down to −12 eV, or −17 for Zn 3d. A shell may have gaps between its marks, so its centre is a mean and needn't be a level. Weight in a distant band can pull a mark far out, and the centre too.", "The shares of the highest filled and the lowest empty state are means over any states that are degenerate with them. Those within 0.3 eV can differ, since a flatter band nearby can outweigh that state.", "The remaining notes are on the crystal's structure and ground state.", "The gap in r²SCAN is typically 20 to 30% too narrow, by our tests."], "caution": "Some of these results are doubtful; see the notes after them.", "structure": {"cell": {"a": 4.918, "c": 16.318}, "sites": [["Na", "6c", 0, 0, 0.1938], ["Zn", "3a", 0, 0, 0], ["C", "6c", 0, 0, 0.4094], ["O", "18f", 0.0462, 0.441, 0.2554]], "relaxed_in": "r²SCAN", "starting_structure": "a calculated one, made by putting other elements into a structure from the Materials Project or the Crystallography Open Database and relaxing it with the learned potential PET-OMat"}, "values": {"filled_shells": {"Zn 3d": {"electrons_per_atom": 10.0, "centre_eV": -4.09, "lower_mark_eV": -5.5, "upper_mark_eV": -2.5}, "C 2p": {"electrons_per_atom": 1.4, "centre_eV": -6.13, "lower_mark_eV": -6.9, "upper_mark_eV": -4.2}, "O 2p": {"electrons_per_atom": 4.9, "centre_eV": -3.21, "lower_mark_eV": -7.4, "upper_mark_eV": -0.5}}, "shares_within_0.3_eV_of_the_valence_band_top_percent": {"O 2p": 94, "Zn 3d": 4, "the rest": 1}, "shares_within_0.3_eV_of_the_conduction_band_bottom_percent": {"C 2p": 35, "O 2p": 21, "the rest": 44}, "shares_of_the_highest_filled_state_percent": {"O 2p": 94, "Zn 3d": 5, "the rest": 1}, "shares_of_the_lowest_empty_state_percent": {"C 2p": 33, "O 2p": 19, "the rest": 48}}, "ground_state": {"method": "r²SCAN", "program": "our DFT code", "energy_above_hull_meV_per_atom": 2, "magnetic_order": "none"}, "notes_on_the_results": {"notes": ["The rest of the states lies in shells that aren't named, such as most elements' outer s, or in no orbital, as between the atoms. At the conduction-band bottom it is so large that the named shells are a poor description. Most metals' empty p shells aren't projected on, so their neighbours' counts and shares take in part of that weight."]}, "run_times": {"this_property": ["Our DFT code, r²SCAN single point with density of states (11 atoms, 6×6×6 k-mesh, 14×14×14 k-mesh for the density of states): 12 s on 16 vCPUs (AMD EPYC)."]}}